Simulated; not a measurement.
{"formula": "La2Pd3Ag6", "space_group": "P-62m", "property": "relaxed structure and formation energy", "method": {"name": "r²SCAN", "program": "dft", "known_error": "On alloys and other crystals with few anions or none in our tests, it missed measured formation enthalpies by 0.05 eV per atom and volumes by 1.5% on average. Its competing phases and elements may have used any of our builds. Put on one zero, their energies agreed within 0.13 meV per atom in nine of ten, but about one magnetic run in fifty ended in another state."}, "notes": ["A learned potential took the relaxation's first steps, and DFT finished it. No distortion of lower symmetry was looked for, except any that an order of spins or orbitals brings, so the crystal may be unstable against one.", "The hull is built from a list of measured and predicted phases of these elements, in the same method. Most of those were relaxed by a learned potential and then loosely by DFT, which in a few left the potential's cell as it was.", "In our tests the cohesive energies of 22 transition metals missed by 0.4 eV per atom on average, and a compound carries its elements' errors in proportion.", "The states at the Fermi level are averaged over about 0.1 eV.", "A label such as Ag1 counts that element's sites, in the structure's order.", "The formation energy is relative to double hcp La, fcc Pd (ferromagnetic in r²SCAN, unlike the real metal; the moments lower that metal by about 10 meV per Pd atom) and fcc Ag.", "Our list of phases has no other structure of this formula, so none was compared."], "values": {"formation_energy_eV_per_atom": -0.327, "energy_above_hull_meV_per_atom": 82, "cohesive_energy_eV_per_atom": 3.73, "band_gap_eV": 0.0, "states_at_fermi_level_per_eV_per_atom": 0.38, "unenhanced_sommerfeld_coefficient_mJ_per_K2_per_mol_of_atoms": 0.89, "density_g_per_cm3": 8.93, "volume_Å3_per_atom": 21.02, "magnetic_order": "none", "dimensions_of_bonding": 3, "is_polar": false, "nearest_neighbours_Å": {"Pd–Ag": 2.66, "La–Pd": 3.19}, "neighbours": {"La": "6 Pd at 3.19 Å and 9 Ag (3 at 3.29 and 6 at 3.69 Å)", "Pd": "5 Ag (1 at 2.66, 2 at 2.70 and 2 at 2.87 Å) and 4 La at 3.19 Å", "Ag1": "2 Pd at 2.70 Å, 6 Ag (2 at 2.78 and 4 at 2.80 Å) and 2 La at 3.29 Å", "Ag2": "3 Pd (1 at 2.66 and 2 at 2.87 Å), 4 Ag at 2.80 Å and 4 La at 3.69 Å [2 more Ag at 3.45 Å]"}, "lowest_mixture_of_other_formulas": [{"formula": "LaPdAg", "space_group": "Pnma", "share_of_atoms": 0.409, "formation_energy_eV_per_atom": -0.636, "structure_is_by_analogy": true}, {"formula": "Ag", "share_of_atoms": 0.409}, {"formula": "LaPd3", "space_group": "Pm-3m", "share_of_atoms": 0.182, "formation_energy_eV_per_atom": -0.82, "structure_is_from": "the Materials Project"}], "energy_above_that_mixture_meV_per_atom": 82}, "structure": {"cell": {"a": 7.942, "c": 4.234}, "sites": [["La", "2c", "1/3", "2/3", 0], ["Pd", "3g", 0.4143, 0, 0.5], ["Ag", "3f", 0.2022, 0, 0], ["Ag", "3g", 0.7489, 0, 0.5]], "relaxed_in": "r²SCAN", "before_relaxation": {"source": "a calculated one from the Alexandria database", "space_group": "P-62m", "cell": {"a": 7.994, "c": 4.287}, "sites": [["La", "2c", "1/3", "2/3", 0], ["Pd", "3g", 0.4168, 0, 0.5], ["Ag", "3f", 0.2042, 0, 0], ["Ag", "3g", 0.7517, 0, 0.5]]}}, "notes_on_the_results": {"notes": ["No lower state came from starting with parallel spins."]}, "run_times": {"relaxation_and_ground_state": ["The learned potential PET-MAD, first guess at the structure, which DFT may not use (11 atoms): 11 s on 4 vCPUs (AMD EPYC).", "r²SCAN single point, 5 runs (11 atoms): from 25 s (225 k-points, light settings) to 59 s (588 k-points) on 4 vCPUs (Intel Xeon), summing to 3.2 min.", "r²SCAN relaxation (11 atoms, 225 k-points, 5 steps): 20 s on 16 vCPUs (Intel Xeon).", "r²SCAN single point with band energies (11 atoms, 225 k-points, bands at 120 k-points): 23 s on 16 vCPUs (Intel Xeon).", "Together these used 25 vCPU-minutes."]}}